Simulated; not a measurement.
{"material": "amorphous SiO₂/largely crystalline HfO₂ with an oxide layer of 50% Lu and 50% Mg", "family": "dipole layers between amorphous silica and largely crystalline hafnia", "design": {"dopant": "Mg", "codopant": "Lu", "share": 50}, "added_cations_1e14_per_cm2": {"Lu": 3.63, "Mg": 3.63}, "method": "Learned potentials made this structure. NEP89 quenched the two films, and PET-MAD relaxed them, and then, with every mass set to 25 u, melted the middle of the stack at 5000 K, held it at 3200 K for 4.5 ps, cooled it to 1400 K in 9 ps and then to 100 K, and relaxed it. r²SCAN at 500 eV (PAW, Γ point, dipole correction) then relaxed it for up to 12 steps, towards 0.12 eV/Å. Atoms tagged 0 stayed where the potentials put them, and those tagged 2 moved as one body. The undoped stacks' and crystalline oxides' values were calculated beforehand in the DFT code, with the same PAW files. A threshold shift is the vacuum step of a blank, which is the same stack with a layer of HfO₂, less this stack's.", "check_against_measurements": "This method missed its check: for six elements, differences between mean shifts were 0.32 V off, where 0.25 was allowed and predicting no change gives 0.44. That supports a large change's direction, and not its size. The other quantities are unchecked. No measured shift was compared for Lu.", "limits": "There is no silicon channel, gate metal or fixed charge, and the layer was put at the interface by hand. The potentials have no explicit long-range electrostatics. PET-MAD's energies favour large dipoles more than r²SCAN's do, so it probably exaggerates differences between layers. The slab's free faces can set its gap. The melt's height is fixed by an assumed volume for each oxide, which the added thickness mostly repeats.", "note": "This is one small glass. Its step scatters from glass to glass by 0.6 to 1.2 V, depending on the layer, so only the mean of many is a prediction. A state's shares are as the DFT code divides it among the atoms, and another division would give other shares.", "zero_of_the_shifts": "The blank only adds HfO₂ to HfO₂, which should shift nothing, yet its vacuum step lies 0.26 ± 0.05 V from that of the stack with no layer, for an unknown cause. So the zero of these shifts is unsure by about that much, and those from the blank were mostly more negative than the measured ones.", "threshold_shift_of_all_cells_V": {"mean": -0.289, "standard_error": 0.077, "cells": 128, "mean_from_the_stack_with_no_layer": -0.025}, "r2SCAN": {"vacuum_step_hafnia_less_silica_eV": -2.211, "slab_gap_eV": 3.486, "highest_filled_state_shares": {"O": 0.95, "Si": 0.04, "Hf": 0.0, "Mg": 0.02, "Lu": 0.0}, "lowest_empty_state_shares": {"O": 0.4, "Si": 0.0, "Hf": 0.6, "Mg": 0.0, "Lu": 0.0}, "threshold_shift_V": 0.815, "largest_force_left_eV_per_angstrom": 0.078, "dopants": {"Lu": {"effective_coordination_number": 5.56, "oxygen_bond_angstrom": 2.198, "share_of_its_oxygens_on_Si": 0.71, "share_of_its_oxygens_on_Hf": 0.52}, "Mg": {"effective_coordination_number": 4.34, "oxygen_bond_angstrom": 2.03, "share_of_its_oxygens_on_Si": 0.69, "share_of_its_oxygens_on_Hf": 0.44}}, "Si_O_Si_bridges": 39, "oxygens_on_one_Si": 18, "O_O_bonds": 0}, "structure_from_the_learned_potentials": {"cell_angstrom": [10.5, 10.5, 28.0], "elements": "O O Si O Si O O O O O Si Si O O O O O O O Si O O Si O O O O O Si O O O O Si O Si O Si O O Si O O O Si O O O Si O Si Si Si Si Si O O O O O O O O O Si Si Si Si O Si O Si O O O Hf O O O O O O O Hf Hf O O O O O Hf Hf O O O O O O Hf Hf O O Hf O Hf O O Hf Hf O Hf Hf O O Hf O Hf O O Hf O O O O O O Hf O Hf O O Hf O O O Hf O Hf Hf O O Hf Hf O O Mg O Lu O O Mg Mg O Lu Lu O O O Lu Mg O O", "tags": "111011001000011111000100110010101011101010011011010000000011000001111111212212121112222111212211112111111221122112221222212122221122111211222112111111111111111111", "positions_angstrom": [[4.091, 4.396, 11.142], [10.369, 4.586, 9.542], [1.292, 0.705, 9.232], [2.556, 7.418, 8.607], [9.633, 7.794, 15.246], [0.6, 1.23, 15.197], [2.048, 0.667, 7.78], [3.734, 3.728, 5.847], [1.307, 9.64, 9.706], [0.396, 8.59, 7.563], [4.088, 7.032, 8.257], [5.14, 9.681, 6.728], [4.251, 5.845, 7.169], [2.442, 0.08, 12.825], [2.18, 2.494, 17.202], [5.256, 4.296, 13.572], [0.293, 7.236, 9.809], [0.104, 5.76, 12.016], [7.866, 5.01, 7.458], [4.957, 4.532, 6.531], [5.914, 10.472, 7.929], [8.279, 10.464, 9.116], [1.022, 4.642, 8.42], [4.654, 8.32, 7.467], [3.621, 2.309, 12.551], [6.318, 8.923, 10.034], [7.579, 8.41, 7.758], [7.849, 2.363, 8.197], [3.976, 3.939, 12.672], [9.134, 9.117, 5.686], [6.498, 1.725, 12.994], [1.551, 3.405, 7.508], [6.934, 4.228, 9.831], [1.189, 8.236, 8.911], [4.252, 9.951, 14.786], [10.133, 5.934, 10.51], [6.432, 6.107, 11.84], [7.139, 3.821, 8.277], [2.811, 6.679, 11.518], [9.204, 5.132, 5.315], [3.34, 5.641, 10.441], [6.347, 9.361, 5.652], [3.873, 10.435, 6.055], [2.356, 5.006, 9.324], [0.03, 2.262, 14.03], [7.524, 7.031, 5.571], [8.057, 7.374, 15.064], [10.336, 1.445, 9.137], [2.306, 0.413, 6.197], [2.128, 1.453, 10.435], [7.704, 5.474, 5.909], [7.001, 9.549, 8.753], [0.225, 5.644, 5.702], [2.143, 3.384, 5.967], [7.676, 8.526, 6.133], [5.615, 3.677, 7.748], [6.231, 4.824, 5.502], [2.024, 1.841, 5.463], [4.611, 6.496, 9.696], [8.355, 1.88, 10.912], [0.423, 7.21, 5.246], [0.58, 5.734, 7.296], [1.295, 9.807, 5.531], [1.266, 4.502, 5.138], [0.193, 8.676, 5.971], [4.328, 8.378, 14.442], [7.428, 5.08, 11.103], [8.702, 1.479, 9.362], [8.541, 6.093, 10.526], [7.841, 2.351, 12.409], [0.957, 2.212, 12.697], [2.245, 1.458, 12.056], [9.249, 6.754, 21.028], [9.169, 0.131, 17.238], [7.5, 9.507, 22.801], [5.752, 8.218, 22.422], [7.548, 0.09, 19.24], [2.254, 4.234, 20.838], [3.952, 0.095, 19.139], [4.004, 1.824, 22.86], [0.28, 3.694, 14.756], [7.506, 2.826, 19.124], [4.202, 8.108, 18.52], [9.256, 2.975, 22.426], [0.501, 0.39, 21.327], [5.758, 4.226, 20.841], [0.505, 1.824, 22.855], [9.563, 7.962, 16.934], [2.274, 10.482, 17.034], [8.996, 2.07, 13.581], [9.25, 8.219, 22.42], [9.272, 9.241, 18.672], [3.997, 9.508, 22.796], [7.501, 7.066, 22.848], [0.455, 2.799, 18.945], [0.504, 8.085, 18.973], [3.856, 5.334, 19.102], [7.287, 4.974, 15.509], [7.501, 5.635, 21.322], [7.539, 1.443, 17.669], [7.384, 8.17, 18.299], [4.141, 4.815, 15.996], [5.734, 9.341, 18.759], [4.084, 2.822, 18.781], [2.323, 9.188, 18.626], [3.999, 7.068, 22.848], [4.001, 4.264, 22.793], [2.244, 3.889, 18.776], [0.405, 1.376, 17.405], [0.497, 9.509, 22.792], [4.0, 5.637, 21.322], [7.592, 6.454, 17.11], [7.634, 5.373, 19.136], [7.506, 1.822, 22.862], [4.002, 0.39, 21.334], [0.503, 4.265, 22.789], [3.87, 6.397, 17.162], [5.755, 9.477, 20.843], [2.252, 6.757, 21.024], [5.756, 2.972, 22.428], [2.254, 1.504, 21.039], [5.808, 5.809, 17.617], [5.751, 6.75, 21.031], [0.515, 0.103, 19.067], [2.249, 9.48, 20.838], [9.254, 4.229, 20.838], [2.254, 2.976, 22.424], [5.755, 1.501, 21.046], [4.065, 1.408, 17.281], [9.174, 2.629, 17.125], [9.252, 1.505, 21.042], [7.503, 0.387, 21.335], [0.501, 5.348, 19.209], [2.198, 7.709, 17.118], [9.327, 5.344, 17.222], [2.25, 8.22, 22.417], [4.99, 7.416, 15.629], [5.773, 4.098, 18.741], [0.501, 5.639, 21.316], [7.506, 4.263, 22.796], [9.246, 9.48, 20.841], [9.241, 3.967, 18.773], [0.557, 6.586, 17.555], [0.502, 7.069, 22.843], [2.69, 4.593, 13.45], [4.81, 1.059, 13.733], [5.228, 7.991, 13.157], [6.319, 6.24, 13.952], [2.755, 7.931, 14.296], [1.976, 5.129, 17.138], [9.277, 4.737, 15.283], [5.531, 7.717, 11.192], [0.064, 6.422, 15.191], [2.465, 3.692, 15.409], [1.86, 9.898, 14.741], [6.017, 2.762, 17.105], [10.424, 8.935, 14.495], [4.093, 2.131, 15.367], [1.61, 6.413, 13.221], [5.642, 3.679, 15.401], [7.863, 4.016, 12.282], [5.824, 0.208, 17.273]]}, "structure_after_r2SCAN": {"cell_angstrom": [10.5, 10.5, 28.0], "elements": "O O Si O Si O O O O O Si Si O O O O O O O Si O O Si O O O O O Si O O O O Si O Si O Si O O Si O O O Si O O O Si O Si Si Si Si Si O O O O O O O O O Si Si Si Si O Si O Si O O O Hf O O O O O O O Hf Hf O O O O O Hf Hf O O O O O O Hf Hf O O Hf O Hf O O Hf Hf O Hf Hf O O Hf O Hf O O Hf O O O O O O Hf O Hf O O Hf O O O Hf O Hf Hf O O Hf Hf O O Mg O Lu O O Mg Mg O Lu Lu O O O Lu Mg O O", "tags": "111011001000011111000100110010101011101010011011010000000011000001111111212212121112222111212211112111111221122112221222212122221122111211222112111111111111111111", "positions_angstrom": [[4.147, 4.347, 10.993], [10.365, 4.552, 9.529], [1.297, 0.686, 9.211], [2.556, 7.418, 8.607], [9.87, 7.376, 15.014], [0.629, 0.757, 14.975], [2.048, 0.667, 7.78], [3.734, 3.728, 5.847], [1.276, 9.633, 9.719], [0.396, 8.59, 7.563], [4.088, 7.032, 8.257], [5.14, 9.681, 6.728], [4.251, 5.845, 7.169], [2.935, -0.039, 12.702], [2.37, 2.011, 16.903], [5.352, 4.189, 13.394], [0.327, 7.212, 9.825], [0.158, 5.632, 11.987], [7.866, 5.01, 7.458], [4.957, 4.532, 6.531], [5.914, 10.472, 7.929], [8.3, 10.455, 9.078], [1.022, 4.642, 8.42], [4.654, 8.32, 7.467], [3.751, 2.25, 12.387], [6.332, 8.958, 10.058], [7.579, 8.41, 7.758], [7.849, 2.363, 8.197], [4.067, 3.874, 12.511], [9.134, 9.117, 5.686], [6.595, 1.734, 13.128], [1.551, 3.405, 7.508], [6.968, 4.18, 9.837], [1.189, 8.236, 8.911], [4.42, 9.73, 14.891], [10.17, 5.897, 10.5], [6.437, 6.035, 11.76], [7.139, 3.821, 8.277], [2.914, 6.658, 11.487], [9.204, 5.132, 5.315], [3.391, 5.629, 10.381], [6.347, 9.361, 5.652], [3.873, 10.435, 6.055], [2.35, 5.019, 9.312], [0.174, 1.928, 13.921], [7.524, 7.031, 5.571], [8.312, 7.001, 14.79], [10.352, 1.45, 9.175], [2.306, 0.413, 6.197], [2.266, 1.381, 10.332], [7.704, 5.474, 5.909], [7.001, 9.549, 8.753], [0.225, 5.644, 5.702], [2.143, 3.384, 5.967], [7.676, 8.526, 6.133], [5.615, 3.677, 7.748], [6.231, 4.824, 5.502], [2.024, 1.841, 5.463], [4.659, 6.495, 9.663], [8.313, 1.832, 10.892], [0.423, 7.21, 5.246], [0.58, 5.734, 7.296], [1.295, 9.807, 5.531], [1.266, 4.502, 5.138], [0.193, 8.676, 5.971], [4.573, 8.171, 14.458], [7.483, 5.046, 11.069], [8.706, 1.468, 9.337], [8.58, 6.085, 10.529], [7.906, 2.322, 12.394], [1.082, 1.808, 12.59], [2.467, 1.298, 11.924], [9.468, 6.219, 20.759], [9.378, -0.347, 16.997], [7.718, 8.971, 22.533], [5.97, 7.682, 22.153], [7.757, -0.401, 18.986], [2.472, 3.699, 20.57], [4.141, -0.406, 18.855], [4.222, 1.289, 22.592], [0.532, 3.293, 14.697], [7.698, 2.337, 18.866], [4.409, 7.614, 18.355], [9.474, 2.44, 22.158], [0.719, -0.145, 21.059], [5.976, 3.69, 20.573], [0.724, 1.289, 22.586], [9.824, 7.551, 16.682], [2.391, 9.999, 16.758], [9.12, 2.008, 13.486], [9.468, 7.683, 22.152], [9.478, 8.763, 18.415], [4.215, 8.973, 22.527], [7.719, 6.531, 22.58], [0.685, 2.29, 18.713], [0.696, 7.579, 18.753], [4.067, 4.796, 18.875], [7.479, 4.625, 15.311], [7.72, 5.1, 21.053], [7.747, 0.968, 17.41], [7.614, 7.706, 18.054], [4.464, 4.365, 15.864], [5.946, 8.852, 18.495], [4.316, 2.293, 18.421], [2.519, 8.704, 18.383], [4.217, 6.533, 22.579], [4.22, 3.728, 22.525], [2.474, 3.362, 18.502], [0.609, 0.899, 17.181], [0.715, 8.974, 22.524], [4.218, 5.102, 21.053], [7.812, 5.951, 16.944], [7.902, 4.877, 18.87], [7.724, 1.287, 22.594], [4.22, -0.145, 21.065], [0.721, 3.73, 22.521], [4.103, 5.93, 17.005], [5.974, 8.941, 20.575], [2.47, 6.221, 20.755], [5.974, 2.437, 22.16], [2.472, 0.969, 20.771], [6.032, 5.39, 17.504], [5.969, 6.215, 20.763], [0.732, -0.4, 18.829], [2.467, 8.945, 20.569], [9.472, 3.694, 20.57], [2.473, 2.441, 22.155], [5.973, 0.966, 20.778], [4.267, 0.865, 16.883], [9.39, 2.144, 16.901], [9.47, 0.969, 20.774], [7.721, -0.148, 21.066], [0.72, 4.83, 18.949], [2.428, 7.224, 16.927], [9.56, 4.868, 16.97], [2.469, 7.685, 22.149], [5.222, 7.101, 15.548], [5.965, 3.562, 18.431], [0.719, 5.104, 21.048], [7.724, 3.727, 22.528], [9.464, 8.944, 20.573], [9.473, 3.47, 18.503], [0.775, 6.109, 17.319], [0.72, 6.534, 22.575], [2.781, 4.473, 13.324], [4.844, 0.749, 13.48], [5.499, 7.965, 13.163], [6.487, 6.036, 13.865], [3.03, 7.706, 14.211], [2.221, 4.672, 16.915], [9.466, 4.374, 14.968], [5.586, 7.686, 11.184], [0.294, 5.99, 15.024], [2.725, 3.363, 15.194], [2.05, 9.609, 14.52], [6.291, 2.298, 16.762], [10.762, 8.397, 14.171], [4.258, 1.792, 15.089], [1.694, 6.321, 13.163], [5.936, 3.205, 15.011], [7.943, 3.993, 12.272], [6.047, -0.264, 17.035]]}, "run_times": ["melt and quench of 2 cells with the learned potential PET-MAD, 64 runs (162 atoms): 2,270 to 4,951 s each on 4 vCPUs (AMD EPYC, Intel Xeon).", "r²SCAN relaxation, 128 runs (162 atoms): 87 to 965 s each on 16 vCPUs (AMD EPYC, Intel Xeon).", "HSE06 single point, 4 runs (162 atoms): 624 to 1,263 s each on 16 vCPUs (AMD EPYC, Intel Xeon)."]}